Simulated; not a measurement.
{"film": "amorphous Ga–Zn oxide (Ga:Zn = 1:1)", "defect": "an oxygen vacancy", "method": "Plane-wave PAW DFT in VASP 6.6.1, with the potentials In_d, Ga_d_GW, Zn, O and H, at 450 eV, in a periodic amorphous cell of about 72 metal atoms, made self-consistent at the one k-point (¼, ¼, ¼). Each run begins with a rough one in PBEsol, which in a charged cell gives a BRMIX warning, as it starts from neutral atoms. Every run is a single point at a structure that r²SCAN relaxed in our DFT code, in a cell that a learned potential had quenched. A defect's structure is a minimum from a search about one site. It needn't be the lowest there, nor its charge the stable one. The cell has one defect for about 100 O, and a uniform background cancels any charge. Its O are matched to the perfect film's by the least movement, which also names any vacant site, and a distance from the defect is from the nearest of that site and its H. r²SCAN and LAK are meta-GGAs, and HSE06 is a screened hybrid. A quadrupole coupling, as NMR sees it, is C_Q = eQV_zz/h, where V_zz is the largest principal value in size of the electric field gradient at the nucleus, with the atoms at rest and no spin. η is that tensor's asymmetry, from 0 to 1, and near 1 the sign of C_Q means little. Q is 2.85783 for ²H, −25.58 for ¹⁷O, 772 for ¹¹⁵In, 107 for ⁷¹Ga and 122 for ⁶⁷Zn, in mb (Pyykkö, Mol. Phys. 116, 1328, 2018), the last good to 8%. The cores are frozen, so their polarisation is left out. The atoms described are any H, any hydroxyl's O, the nearest metal to any H on metal and, where electrons are trapped, the nearby metal or pair of metals whose spheres gain most s electrons in r²SCAN. Beside an H, those must also match the metals that hold the electrons in our DFT code. If that leaves no O or no metal, the most changed one is added, which is that within 4 Å whose 1s level the defect moves most, up or down. In, Ga and Zn count as bonded to O within 2.65, 2.35 and 2.5 Å, and to H within 2.45, 2.2 and 2.25, and H to O within 1.3.", "film's_making": "The film is modelled by 8 cubic, periodic and stoichiometric cells of 162 atoms, with no surface and no hydrogen of their own. A learned potential cooled each from a melt, at 10 K/ps from 1,900 to 700 K, at no pressure. r²SCAN relaxed the cells to zero pressure, though a cube keeps a shear stress of about 1 GPa, and aged them: it put a vacancy (neutral, and +2) or a proton at each O, or a hydride beside each metal atom, relaxed, undid that and relaxed again, and kept any form that was over 0.04 eV lower with no O–O or metal–metal bond. A wider search can still find lower ones. A sputtered or ALD film isn't made so, and its structure may differ.", "known_errors": "Against PySCF's r²SCAN with all electrons in 11 small molecules, the gradients at In, Ga and Zn were on average 10 to 12% too small with the usual potentials, and 2 to 4% with semicore ones, which free the next s and p shells. With either they were about 4% too small at O, and 3% too large at H. In four cells of amorphous InGaZnO₄, semicore potentials raised In's by 10%, Ga's by 9% and Zn's by 4%. No value here is corrected for that. In five defects' cells with the usual potentials, a cutoff of 600 eV or four k-points moved an element's in r²SCAN by under 1% on average. No larger cell was tried, and no second code has repeated a film.", "lab_check": "Against seven measured couplings of Zn, Ga and O in crystalline oxides and hydroxides, r²SCAN's median miss was 20%, which misses our bar of 15%, LAK's 20% and HSE06's 18%. r²SCAN's were 20 to 26% too small at three Ga, 43% at the one Zn, and up to 17% too large at three O. With semicore potentials, which we tried afterwards, its median miss was 18%. We found none at In or H, or in a film.", "series": "Quadrupole couplings: oxygen vacancies in amorphous Ga–Zn oxide (Ga:Zn = 1:1)", "cell": {"name": "cell 2, site 98", "atoms_with_no_defect": "Ga36 Zn36 O90", "side_Å": 12.53, "film's_density_g/cm³": 5.17}, "charge": "0", "metals_about_the_vacant_site_in_the_perfect_film": "GaZn3", "atoms_within_4_Å_of_the_defect_or_described_below,_by_their_numbers_in_this_cell,_xyz_in_Å": "the vacant site: 0.00 0.00 0.00; Ga 6: -0.77 -1.22 0.72; Zn 47: 1.39 -0.80 -0.87; Zn 60: 1.07 2.23 0.35; Zn 44: -1.32 -0.92 -2.21; O 141: 2.13 1.42 -1.05; O 150: -1.98 -1.92 -0.62; O 75: 0.47 -0.62 -2.79; O 112: 2.74 -0.78 0.60; O 85: -2.43 -0.70 1.74; O 83: -2.47 2.11 0.14; O 157: -0.25 -2.83 1.82; O 136: 1.40 -2.75 -1.43; O 149: -0.28 2.45 -2.37; O 84: 2.42 1.97 1.73; Ga 35: 2.95 0.26 2.07; Ga 13: -3.33 0.98 1.38; O 146: 0.01 3.70 0.73; Ga 30: 1.54 2.43 -2.48; O 76: -2.77 0.38 -2.63; Zn 63: 0.30 -1.85 3.43; Zn 51: -1.10 1.17 3.63", "about_this_form": ["The perfect film here is a lower form of the cell, to which the search for this defect led."], "nuclei": [{"nucleus": "¹⁷O of atom 136", "is": "the most changed O within 4 Å", "neighbours_(and_how_many_O_each_metal_has)": "Ga at 1.83 Å (4 O), Zn at 1.94 Å (4 O), Zn at 2.02 Å (4 O)", "from_the_defect_Å": 3.4, "in_the_perfect_film": "Ga at 1.85 Å (4 O), Zn at 1.95 Å (4 O), Zn at 1.98 Å (4 O)", "moved_from_there_Å": 0.34, "in_the_perfect_film_in_r²SCAN": {"C_Q_MHz": 4.54, "η": 0.69}, "C_Q_MHz": {"r²SCAN": 3.74, "LAK": 3.42, "HSE06": 3.95}, "η": {"r²SCAN": 0.57, "LAK": 0.58, "HSE06": 0.57}}, {"nucleus": "⁷¹Ga of atom 6", "is": "a metal with a share of the trapped electrons", "neighbours": "O at 1.94, 2.01 and 2.02 Å; nearest metal Zn at 2.72 Å", "from_the_defect_Å": 1.62, "in_the_perfect_film": "O at 1.82, 1.86, 1.87 and 1.90 Å; nearest metal Zn at 2.76 Å", "moved_from_there_Å": 0.24, "s_electrons_gained_in_r²SCAN": 0.18, "in_the_perfect_film_in_r²SCAN": {"C_Q_MHz": -15.9, "η": 0.78}, "C_Q_MHz": {"r²SCAN": -21.5, "LAK": -22.9, "HSE06": -22.8}, "η": {"r²SCAN": 0.35, "LAK": 0.34, "HSE06": 0.36}}], "other_atoms_within_4_Å": {"columns": "the atom (and its neighbours), its distance from the defect in Å, C_Q in MHz in the perfect film in r²SCAN, the same here in r²SCAN, LAK and HSE06, and η here in r²SCAN", "rows": ["Zn 47 (4 O) 1.83 -18.5 20.5 20.3 19.9 0.78", "Zn 60 (3 O, was 4 O) 2.50 21.1 46.3 46.8 46.8 0.60", "Zn 44 (4 O) 2.74 21.8 25.2 25.8 25.5 0.74", "O 141 (GaZn3) 2.77 2.23 1.97 1.87 2.04 0.55", "O 150 (Ga2Zn2) 2.83 3.92 3.59 3.37 3.72 0.79", "O 75 (Zn4) 2.90 3.34 -3.04 -2.86 -3.13 0.80", "O 112 (GaZn2) 2.91 5.08 5.44 5.09 5.62 0.72", "O 85 (Ga2Zn2) 3.07 3.43 3.45 3.35 3.49 0.30", "O 83 (Ga2Zn) 3.25 -4.55 -4.55 -4.31 -4.73 0.93", "O 157 (GaZn3, was GaZn2) 3.38 5.62 2.69 2.52 2.79 0.34", "O 149 (GaZn2) 3.42 3.31 -3.50 -3.28 -3.65 0.94", "O 84 (Ga2Zn) 3.57 5.17 5.00 4.72 5.16 0.69", "Ga 35 (4 O) 3.61 26.0 25.9 26.0 26.9 0.52", "Ga 13 (5 O) 3.73 16.0 13.7 13.7 14.2 0.71", "O 146 (GaZn2) 3.77 5.07 5.19 4.77 5.41 0.42", "Ga 30 (4 O) 3.80 14.7 19.6 19.6 20.3 0.15", "O 76 (GaZn3) 3.84 -3.99 4.16 3.96 4.26 0.70", "Zn 63 (4 O) 3.91 -20.5 -21.7 -22.0 -22.7 0.38", "Zn 51 (3 O) 3.97 55.5 55.6 56.5 56.1 0.31"]}, "run_times": ["r²SCAN ground state, with core levels and field gradients, in VASP, 2 runs (161 to 162 atoms): 537 to 987 s each on 16 vCPUs (AMD EPYC, Intel Xeon).", "LAK ground state, with core levels and field gradients, in VASP (161 atoms): 617 s on 16 vCPUs (AMD EPYC).", "HSE06 ground state, with core levels and field gradients, in VASP (161 atoms): 2,731 s on 16 vCPUs (Intel Xeon)."]}